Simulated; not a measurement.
{"formula": "AuInSe2", "space_group": "I-42m", "property": "piezoelectric response", "method": {"name": "r²SCAN+rVV10, from the Berry phases and stresses of strained cells, the Born charges and the vibrations at Γ, at 0 K, with the response to a field in r²SCAN", "program": "dft", "known_error": "In our tests of r²SCAN on three crystals like wurtzite, d₃₃ was 2 to 20% from the measured one, and a soft crystal's coefficients, or those whose electrons' and atoms' parts largely cancel, can be much further off."}, "notes": ["The coefficients are the independent ones of one domain, in Voigt's notation, with x along a and y in the plane of a and b. e is for a held strain, and d for a free crystal. Both change sign in the inverted crystal.", "The values leave out spin–orbit coupling.", "The remaining notes are on the crystal's structure and ground state.", "The gap in r²SCAN+rVV10 is typically 20 to 30% too narrow, by our tests.", "With spin–orbit coupling a gap in r²SCAN+rVV10 is usually too narrow, so it needn't be nearer the real one than the gap without."], "caution": "Some of these results are doubtful; see the notes after them.", "structure": {"cell": {"a": 5.805, "c": 13.158}, "sites": [["Au", "4e", 0, 0, 0.1083], ["In", "4d", 0, 0.5, 0.25], ["Se", "8i", 0.2061, 0.2061, 0.3745]], "relaxed_in": "r²SCAN+rVV10", "starting_structure": "a calculated one from the Open Quantum Materials Database"}, "values": {"largest_longitudinal_e_C_per_m2": 0.02, "largest_longitudinal_d_pC_per_N": null, "largest_shear_d_pC_per_N": null, "size_of_hydrostatic_d_pC_per_N": 0.0, "largest_longitudinal_g_mV_m_per_N": null, "largest_thickness_coupling_k2_percent": 0.0, "largest_shear_thickness_coupling_k2_percent": 0.1, "largest_clamped_film_e31f_C_per_m2": 0.04, "largest_harvesting_figure_GPa": 0.03, "e_C_per_m2": {"e14": -0.01, "e36": -0.04}, "d_pC_per_N": null, "elastic_constants_GPa": {"C11": 41.3, "C12": 38.2, "C13": 11.8, "C33": 39.5, "C44": 3.2, "C66": 41.8}}, "ground_state": {"method": "r²SCAN+rVV10", "program": "dft", "energy_above_hull_meV_per_atom": 16, "magnetic_order": "none"}, "notes_on_the_results": {"notes": ["Strain coefficients, for a free crystal, as calculated but too unsure to count: d₁₄ = −2.9 and d₃₆ = −1.0 pC/N.", "The longitudinal e is largest in size along (x, y, z) = (0.58, 0.58, 0.58), at −0.02 C/m². Of that, +0.42 comes from the electrons with the atoms held, and −0.44 from the atoms' shifts, to which the vibration at 177 cm⁻¹ (57% Se and 40% In, by kinetic energy) gives −0.30.", "A plate's most nearly longitudinal thickness vibration has a coupling k² of under 0.1%, however the plate is cut. A shear thickness vibration's k² is up to 0.1%, with the normal along (x, y, z) = (0.42, 0.00, 0.91). Its motion is along (x, y, z) = (0.00, 1.00, 0.00), with an e of 0.02 C/m² in size and a stiffness at zero field of 10.0 GPa. The static permittivity along that normal is 8.0.", "In a film that its substrate holds in the plane, the transverse coefficient e₃₁,f, which is the charge on its faces for a stretch in the plane, is up to 0.04 C/m² in size, with the film's normal along c. The harvesting figure e₃₁,f²/ε is under 0.1 GPa.", "The strain coefficients d are too unsure to count one by one, since together they would change by more than a quarter with C₁₁, C₂₂, … C₆₆ each 1 GPa stiffer and the vibrations stiffer by their likely error. Most of that change comes from the vibrations, the lowest of which is at 38 cm⁻¹. So stiffened, the largest longitudinal d would be 2.4 pC/N, a plate's largest voltage coefficient g would be 27.5 mV m/N and the largest shear coefficient would be 5.9 pC/N. The crystal isn't polar, so an equal pressure on all sides gives no polarisation.", "No total e here reaches 0.1 C/m², and two programs' values can differ by 0.02 C/m², so e and the figures that follow from it are rough.", "Those oversensitive figures came out as follows: the largest longitudinal d 1.3 pC/N, a plate's largest g 14.8 mV m/N and the largest shear coefficient 2.9 pC/N."]}, "run_times": {"this_property": ["r²SCAN+rVV10 finite-difference Γ-point phonons with their ground state (8 atoms, 75 k-points): 36 s on 16 vCPUs (AMD EPYC).", "r²SCAN DFPT permittivity and Born charges with their ground state (8 atoms, 75 k-points, further k-points of its own for the field's response): 35 s on 16 vCPUs (AMD EPYC).", "r²SCAN+rVV10 single point with Berry-phase polarisation, 5 runs (8 atoms, 5×5×5 k-mesh): 14 to 22 s each on 4 vCPUs (AMD EPYC), summing to 96 s.", "Together these used 25 vCPU-minutes."]}}